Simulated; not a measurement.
{"formula": "Ca2PaPuO8", "space_group": "Cmmm", "property": "magnetic ordering temperature, exchange couplings and magnons", "method": {"name": "r²SCAN fit to collinear orders' energies, with a classical Monte Carlo", "program": "The DFT code and UppASD 6.0.2", "known_error": "Our tests had too few crystals with such spins to give its error."}, "notes": ["These values belong to the calculated collinear order, which may well not be the real one, and another order would have others.", "The couplings are from the energies of collinear orders, with the relaxed crystal held. 10 runs were made, in cells of up to 24 atoms. The k-meshes have 30 to 36 points.", "The Curie–Weiss temperature is much rougher than an ordering temperature, and can have the wrong sign where couplings compete.", "With the same couplings, quantum spins S would have mean-field and Curie–Weiss temperatures (S + 1)/S times as large as these classical ones.", "The remaining notes are on the crystal's structure and ground state.", "Few compounds of Pa have been made, so a missing competing phase is likelier than usual.", "A partly filled 5f shell has several states in r²SCAN, and a calculation can end in one that is up to 0.1 eV per atom above the lowest, with another gap and another ranking of the magnetic orders.", "r²SCAN puts the filled 5f levels of plutonium too high and the empty ones too low, so the real gap may be much wider than r²SCAN's, as it was by 1.5 to 2 eV in our tests of three dioxides.", "With spin–orbit coupling a gap in r²SCAN is usually too narrow, so it needn't be nearer the real one than the gap without.", "r²SCAN can choose the wrong magnetic order, or give one to a crystal that really has none."], "caution": "Some of these results are doubtful; see the notes after them.", "structure": {"cell": {"a": 6.939, "b": 7.251, "c": 7.083}, "sites": [["Ca", "4k", 0, 0, 0.2498], ["Pa", "2b", 0.5, 0, 0], ["Pu", "2c", 0.5, 0, 0.5], ["O", "4g", 0.2113, 0, 0], ["O", "4h", 0.2279, 0, 0.5], ["O", "8n", 0, 0.3225, 0.2713]], "relaxed_in": "r²SCAN", "starting_structure": "a calculated one from the Alexandria database"}, "values": {"curie_temperature_K": null}, "ground_state": {"method": "r²SCAN", "program": "dft", "energy_above_hull_meV_per_atom": 68, "magnetic_order": "ferromagnetic", "kind_of_order_is_decided_in_this_method": false}, "notes_on_the_results": {"notes": ["Because of the f moments of Pu, none of the figures below is given as a value.", "They are fitted to E = −Σ J e·e over pairs of unit vectors, so a positive J favours parallel spins. There are 4 couplings, out to 8.7 Å, which take in those of longer bonds. Of the couplings, 1 is too small to tell from none, and taken as none. The fit has no separate term for one bond within that reach, at 7.25 Å, so its coupling is either missing or taken in by others. The fit misses the energies by 0.01 meV per spin, where those energies span 0.41 meV per spin. The spins are Pu 1.0 μB, by the orders' net moments. Spin–orbit coupling is left out, and the functional describes the f moments of Pu badly, so what follows may be far from the truth. One of the orders lies 0.24 meV per spin below the calculated order.", "The chief couplings in meV, each with the first atom's number of such neighbours: Pu–Pu +0.04 (4 at 5.02 Å), −0.12 (2 at 6.94 Å), −0.05 (2 at 7.08 Å).", "All of one atom's couplings add up to: Pu −0.16 meV.", "Cooled in UppASD, the model ends in a spiral with a period of about 10 Å, 0.26 meV per spin below this order. In that state the Pu–Pu pairs at 6.94 Å that are parallel in this order have a mean cosine of −0.94, and the Pu–Pu pairs at 7.08 Å that are parallel in this order have a mean cosine of −1.00.", "In a classical Monte Carlo (UppASD) the cooled state orders at 0.67 K, against 1.3 K in mean field. That state isn't the collinear order that was calculated. The Curie–Weiss temperature is −0.64 K for these classical spins.", "The remaining notes are on the crystal's structure and ground state.", "The ground state's moments on plutonium are the spins alone, without the orbital moments that spin–orbit coupling brings. The real moments on plutonium, and their order, may be quite different, or they may vanish.", "The magnetic order is undecided, since the lowest states are too close to rank with confidence."]}, "run_times": {"this_property": ["r²SCAN single point, 4 runs (24 atoms, 30 k-points, spin-polarised): 24 to 27 s each on 16 vCPUs (Intel Xeon), summing to 1.7 min.", "r²SCAN single point, 6 runs (24 atoms, spin-polarised): from 64 s (32 k-points) to 99 s (36 k-points) on 4 vCPUs (Intel Xeon), summing to 8.0 min.", "UppASD, classical Heisenberg Monte Carlo temperature scan with the model's ground state (1 spin and 4 couplings per cell, supercells of some thousands of spins): 32 s on 16 vCPUs (AMD EPYC).", "Together these used 68 vCPU-minutes."]}}